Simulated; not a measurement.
{"title": "Diffusion of W through NbSi₂, by Nb vacancies", "series": ["Guests in NbSi₂, on the Nb site", "W in silicides, on a metal's site"], "method": "Plane-wave PAW DFT in our DFT code, in a neutral periodic cell of the ideal crystal, of fixed size, at 0 K, with no zero-point energy or spin–orbit coupling. The learned potential PET-OMat-S 1.0 proposed starting structures, and gives none of the values. r²SCAN relaxed them with quicker settings: a 2×2×2 k-mesh, a smearing of 0.2 eV, coarser grids, larger cores for a host's late metals, and plane waves that fade out around 390 eV. r²SCAN's energies are single points at those structures, on a 5×5×5 mesh (interpolated from a coarser one) with that cutoff at 390 eV and a search for lower electronic and magnetic states, and are extrapolated from a smearing of 0.1 eV to none. PBEsol, RPBE and optB86b-vdW gave single points on the coarse mesh, with spin only where r²SCAN has moments and with those structures stretched to each one's own lattice, and take r²SCAN's correction for the mesh.", "search": "The potential found 16 forms and tried 83 paths between them. r²SCAN then made 25 relaxations, screened the saddles that could matter by single points, and made 20 climbing-image elastic bands, from bent starts. No saddle's vibrations were calculated. The search allows one vacancy, within 5.9 Å of the guest, and at most one host atom on a wrong site, so it leaves out clusters of vacancies. This is diffusion through the perfect lattice, while in a real film grain boundaries are often much faster.", "definitions": "The migration barrier is the highest saddle of the lowest path found on which the guest can travel without end, over the defect's lowest form. The pair has to travel as a whole, so the vacancy must also get round the guest, or leave it and come back. A binding energy is positive where the two attract. The activation energies are the highest saddle over the lone guest on its site, with and without the cost of making the vacancy, and hold at low temperature while few guests are paired. But where a vacancy costs less than the binding energy, most guests on these sites are paired in equilibrium, so the one with equilibrium vacancies counts from the pair, and equals the migration barrier. Clusters aren't allowed for. A guest that prefers another sort of site has to pay that difference too. A removed host atom goes to a reservoir at either of two limits. Each is where the host meets that pure element (body-centred cubic Nb; diamond-cubic Si) or, if that comes first, where the other element's vacancies cost nothing. Each method has its own limits, which are named as in r²SCAN. These are outer bounds, which ignore antisites, the host's other compounds and any that the guest would form. A relaxation volume is by how much the defect would swell the crystal at a fixed shape (which the bulk modulus also assumes), and directions are on the conventional cell's three axes.", "known_errors": "Against measurements, the main method's activation energies with equilibrium vacancies, taken at a pure element's chemical potential or midway between the two and not at these records' narrower limits, were 51% off on average (2.25 eV, and at worst 101% too high, for Mo in MoSi₂) for 10 cases in TiC, ZrC, NbC, NiAl, MoSi₂, TiSi₂, CoSi₂ and TiN, and 9 were too high. That misses our mark for the values. The other functionals erred alike. The cell's size and the search's limits explain a part. The rest, which wasn't tested, is probably that real samples are off stoichiometry, and diffuse by clusters of defects or along boundaries. So diffusion in a real film may be many decades faster. The barrier wasn't checked apart from the other terms. In tests, a final mesh 1.6 times as dense moved 9 barriers by 0.01 eV on average (0.4% of their size, and 0.03 eV at most), and 21 vacancies' formation energies by 0.03 eV on average (1.4% of their size, and 0.13 eV at most). Cells of twice the size moved 14 barriers by 0.09 eV on average (3.0% of their size, and 0.39 eV at most), and 12 vacancies' formation energies by 0.07 eV on average (2.3% of their size, and 0.29 eV at most). VASP in our DFT code's place moved 7 barriers by 0.01 eV on average (0.3% of their size, and 0.02 eV at most), and 4 vacancies' formation energies by 0.01 eV on average (0.3% of their size, and 0.02 eV at most). The search can miss a lower path or form. Of 53 routes that a test searched again, twice as hard and with other potentials, 4 ended with a saddle or a resting form over 0.1 eV lower, and 2 with one that much higher, by up to 23% of the barrier. Binding energies are less sure in proportion. The denser mesh moved 7 of them by 0.03 eV on average (9% of their size, and 0.06 eV at most), and the larger cells moved 10 by 0.04 eV (10%, and 0.14 eV at most).", "host": {"name": "NbSi₂", "structure": "CrSi₂ type", "space_group": "P6_222 (180)", "r²SCAN lattice constants, Å": [4.795, 4.795, 6.582], "r²SCAN bulk modulus, GPa": 185, "supercell": "162 sites, at least 13.16 Å from their images", "formation energy, eV per atom": {"r²SCAN": -0.54, "PBEsol": -0.66, "RPBE": -0.53, "optB86b-vdW": -0.53}, "r²SCAN mean Bader charges, e": {"Nb": 0.9, "Si": -0.45}, "r²SCAN chemical potentials, in eV from the pure elements'": {"Nb-rich": {"Nb": 0.0, "Si": -0.8}, "Si-rich": {"Nb": -1.61, "Si": 0.0}}}, "values": {"migration barrier, eV": {"r²SCAN": 5.49, "PBEsol": 5.41, "RPBE": 5.14, "optB86b-vdW": 5.19}, "vacancy's formation energy, eV": {"against pure Nb": {"r²SCAN": 3.97, "PBEsol": 3.84, "RPBE": 3.58, "optB86b-vdW": 3.65}, "Nb-rich": {"r²SCAN": 3.97, "PBEsol": 3.84, "RPBE": 3.58, "optB86b-vdW": 3.65}, "Si-rich": {"r²SCAN": 2.36, "PBEsol": 1.87, "RPBE": 2.0, "optB86b-vdW": 2.05}}, "activation energy with equilibrium vacancies, eV": {"Nb-rich": {"r²SCAN": 9.22, "PBEsol": 9.06, "RPBE": 8.52, "optB86b-vdW": 8.64}, "Si-rich": {"r²SCAN": 7.62, "PBEsol": 7.08, "RPBE": 6.94, "optB86b-vdW": 7.04}}, "binding energy of the lowest pair, eV": {"r²SCAN": 0.23, "PBEsol": 0.2, "RPBE": 0.2, "optB86b-vdW": 0.2}, "activation energy at a fixed concentration of vacancies, eV": {"r²SCAN": 5.26, "PBEsol": 5.21, "RPBE": 4.94, "optB86b-vdW": 4.99}, "r²SCAN binding energy of a pair 4.79 Å apart, partly with the quicker settings, eV": -0.02, "the path's highest hop that moves the guest": {"in which": "the guest moves 3.3 Å", "its top over the lowest pair, eV": {"r²SCAN": 5.49, "PBEsol": 5.41, "RPBE": 5.14, "optB86b-vdW": 5.19}}, "directions": "That barrier is for travel in all three dimensions.", "agreement": "r²SCAN, PBEsol, RPBE and optB86b-vdW put the migration barrier from 5.14 to 5.49 eV, a spread of 6% of r²SCAN's value."}, "rates": {"about": "Each is log₁₀ of a rate in s⁻¹, as ν exp(−E/kT) with that functional's energy. ν is 3.7 THz, the frequency in a sine-shaped well of the limiting hop's r²SCAN height, length and mass. That leaves out the entropy and the number of equivalent hops, which can add two or more decades, and an error of 0.1 eV is 0.75 decades at 400 °C.", "one pair's passages over the highest saddle": {"100 °C": {"r²SCAN": -61.6, "PBEsol": -60.6, "RPBE": -56.9, "optB86b-vdW": -57.5}, "400 °C": {"r²SCAN": -28.5, "PBEsol": -28.0, "RPBE": -25.9, "optB86b-vdW": -26.3}, "800 °C": {"r²SCAN": -13.2, "PBEsol": -12.9, "RPBE": -11.6, "optB86b-vdW": -11.8}}}, "the lowest form, in r²SCAN": {"form": "The guest is on a site of Nb, 0.03 Å from its centre. Empty site: Nb (3.3 Å from the guest).", "guest's nearest atoms' distances, Å": {"Si": [2.57, 2.57, 2.58, 2.6, 2.69, 2.7, 2.71, 2.72, 2.72, 2.82], "Nb": [3.22, 3.25, 3.27]}, "guest's Bader charge, e": 0.17, "guest's Bader volume, Å³": 16.2, "guest's moment, μB": 0.0, "relaxation volume, Å³": -8.7, "atoms around the guest (x y z from it, Å)": "Si 1.24 -0.65 -2.15; Si -1.28 0.65 -2.14; Si -1.27 -0.56 2.18; Si 1.21 0.66 2.20; Si -0.10 2.68 0.11; Si 2.36 1.31 0.02; Si 2.37 -1.32 0.04; Si -2.31 1.43 0.11; Si -2.38 -1.31 0.01; Si -0.02 -2.82 0.03; Nb 1.19 2.08 -2.16; Nb -1.22 -2.09 -2.18; Nb 1.19 -2.08 2.22"}, "the highest saddle, in r²SCAN": {"on a hop in which": "the guest moves 3.3 Å", "guest's nearest atoms' distances, Å": {"Si": [2.36, 2.38, 2.44, 2.63, 2.77, 2.78, 3.03]}, "guest's Bader charge, e": 0.07, "guest's Bader volume, Å³": 18.8, "guest's moment, μB": 0.0, "relaxation volume, Å³": 0.7, "atoms around the guest (x y z from it, Å)": "Si 0.02 1.43 -1.87; Si 1.49 -1.59 0.98; Si 1.35 1.76 1.00; Si -2.18 -0.59 -1.33; Si -0.94 -2.52 0.67; Si 2.31 -0.68 -1.39; Si -1.03 2.74 0.78; Nb 1.25 0.12 3.01; Si -1.16 -1.15 2.88; Si -1.16 1.40 2.96"}, "path": {"about": "Energies here are r²SCAN's with the quicker settings, over form A, which is the lowest with the final ones. These hops can be repeated without end, and each round advances the guest by 2.19 Å along [0 0 1] on average.", "forms": {"A": {"energy, eV": 0.0, "form": "The guest is on a site of Nb, 0.03 Å from its centre. Empty site: Nb (3.3 Å from the guest)."}, "B": {"energy, eV": 0.25, "form": "The guest is on a site of Nb, 0.02 Å from its centre. Empty site: Nb (4.8 Å from the guest)."}, "C": {"energy, eV": 0.33, "form": "The guest is on a site of Nb, 0.02 Å from its centre. Empty site: Nb (4.7 Å from the guest)."}, "D": {"energy, eV": 0.19, "form": "The guest is on a site of Nb, 0.0 Å from its centre. Empty site: Nb (5.0 Å from the guest)."}}, "hops": [{"from": "A", "to": "A", "in which": "the guest moves 3.3 Å", "top, eV": 5.53}, {"from": "A", "to": "B", "in which": "an atom of Nb moves 3.28 Å", "top, eV": 5.05}, {"from": "B", "to": "C", "in which": "an atom of Nb moves 3.29 Å", "top, eV": 5.23}, {"from": "C", "to": "D", "in which": "an atom of Nb moves 3.3 Å", "top, eV": 5.24}, {"from": "D", "to": "A", "in which": "an atom of Nb moves 3.29 Å", "top, eV": 5.25}]}, "run_times": ["r²SCAN relaxation of the perfect supercell, in our DFT code (162 atoms): 75 s on 16 vCPUs (AMD EPYC).", "r²SCAN single points at the full cutoff, on the fine mesh with a search for lower electronic states, and on the coarse mesh, in our DFT code, 8 runs (161 to 162 atoms): 34 to 52 s each on one H100.", "single points in PBEsol, RPBE, optB86b-vdW, in our DFT code, 4 runs (161 to 162 atoms): 13 to 36 s each on one H100.", "relaxations of a reference crystal or molecule in each functional, in our DFT code, 8 runs (1 to 9 atoms): 4 to 38 s each on 8 vCPUs (AMD EPYC).", "a search for forms and paths with the learned potential PET-OMat-S 1.0, which only proposes structures (161 atoms): 1,402 s on 8 vCPUs (Intel Xeon).", "a stretch of the search for the lowest path, which is many r²SCAN relaxations and elastic bands, in our DFT code (161 atoms): 637 s on one H100.", "a search for single sites' forms with the learned potential PET-OMat-S 1.0, which only proposes structures, 2 runs (161 to 162 atoms): 77 to 411 s each on 4 vCPUs (AMD EPYC).", "r²SCAN relaxations of one site, in our DFT code, 2 runs (161 to 162 atoms): 361 to 396 s each on 8 vCPUs (AMD EPYC, AMD EPYC 9755)."]}